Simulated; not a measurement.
{"formula": "Zr6CrIn2", "space_group": "P-62m", "property": "altermagnetism and spin splitting", "method": {"name": "r²SCAN", "program": "dft", "known_error": "Its classing of a given order agreed with a second analysis for all 137 antiferromagnets in our tests, so it is as sure as the calculated order and structure."}, "notes": ["The remaining notes are on the crystal's structure and ground state.", "r²SCAN puts the magnetic metals Cr, Fe and Co too low in energy beside many of their compounds, so one that has been made can seem unstable, most of all where that element is among its competing phases.", "r²SCAN can give a metal moments that are too large, or that the real one lacks, and can choose the wrong order."], "values": {"is_altermagnet": false, "largest_spin_moment_within_a_sphere_μB": 2.76}, "structure": {"cell": {"a": 8.167, "c": 3.475}, "sites": [["Zr", "3f", 0.3798, 0, 0], ["Zr", "3g", 0.7442, 0, 0.5], ["Cr", "1a", 0, 0, 0], ["In", "2d", "1/3", "2/3", 0.5]], "relaxed_in": "r²SCAN", "starting_structure": "a calculated one from the Alexandria database"}, "ground_state": {"method": "r²SCAN", "program": "dft", "energy_above_hull_meV_per_atom": 84, "magnetic_order": "antiferromagnetic"}, "notes_on_the_results": {"notes": ["In the calculated order, spins are opposed in all of the Cr–Cr pairs at 3.48 Å. The real crystal's pattern can be another.", "It isn't an altermagnet, since a translation takes one spin's atoms to the other's, which makes the two spins' bands the same at every k-point. None of the orders that were searched is one."]}}